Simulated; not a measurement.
{"formula": "TiPt3", "space_group": "P6_3/mmc", "property": "relaxed structure and formation energy", "method": {"name": "r²SCAN", "program": "our DFT code", "known_error": "On alloys and other crystals with few anions or none in our tests, it missed measured formation enthalpies by 0.05 eV per atom and volumes by 1.5% on average."}, "notes": ["A learned potential took the relaxation's first steps, and DFT finished it. No distortion of lower symmetry was looked for, except any that an order of spins or orbitals brings, so the crystal may be unstable against one.", "The values with spin–orbit coupling rest on a further run, with no atom moved. All the others leave it out. In our tests on six compounds, our DFT code and VASP differed by 0.01 eV per atom on average in the coupling's effect on the formation energy.", "The hull is built from a list of measured and predicted phases of these elements, in the same method. Most of those were relaxed by a learned potential and then loosely by DFT, which in a few left the potential's cell as it was.", "In our tests the cohesive energies of 22 transition metals missed by 0.4 eV per atom on average, and a compound carries its elements' errors in proportion.", "The states at the Fermi level are averaged over about 0.1 eV.", "A label such as Ti1 counts that element's sites, in the structure's order.", "The formation energy is relative to ω-Ti (lower in r²SCAN than its usual form) and fcc Pt.", "The relaxed crystal is itself among the listed phases, one from the Materials Project."], "caution": "Some of these results are doubtful; see the notes after them.", "structure": {"cell": {"a": 5.551, "c": 9.039}, "sites": [["Ti", "2a", 0, 0, 0], ["Ti", "2c", "1/3", "2/3", 0.25], ["Pt", "6g", 0.5, 0, 0], ["Pt", "6h", 0.8332, 0.6664, 0.25]], "relaxed_in": "r²SCAN", "before_relaxation": {"source": "a calculated one from the Materials Project", "space_group": "P6_3/mmc", "cell": {"a": 5.555, "c": 9.048}, "sites": [["Ti", "2a", 0, 0, 0], ["Ti", "2c", "1/3", "2/3", 0.25], ["Pt", "6g", 0.5, 0, 0], ["Pt", "6h", 0.8332, 0.6664, 0.25]]}}, "values": {"formation_energy_eV_per_atom": -0.919, "energy_above_hull_meV_per_atom": 0, "cohesive_energy_eV_per_atom": 6.35, "band_gap_eV": 0.0, "states_at_fermi_level_per_eV_per_atom": 0.24, "unenhanced_sommerfeld_coefficient_mJ_per_K2_per_mol_of_atoms": 0.57, "density_g_per_cm3": 17.44, "volume_Å3_per_atom": 15.07, "magnetic_order": "none", "formation_energy_with_spin_orbit_eV_per_atom": -0.897, "band_gap_with_spin_orbit_eV": 0.0, "states_at_fermi_level_with_spin_orbit_per_eV_per_atom": 0.24, "dimensions_of_bonding": 3, "is_polar": false, "nearest_neighbours_Å": {"Pt–Pt": 2.77, "Ti–Pt": 2.77}, "neighbours": {"Ti1": "12 Pt (6 at 2.77 and 6 at 2.78 Å) [cuboctahedron]", "Ti2": "12 Pt (6 at 2.77 and 6 at 2.78 Å) [anticuboctahedron]", "Pt1": "8 Pt (4 at 2.77 and 4 at 2.78 Å) and 4 Ti (2 at 2.77 and 2 at 2.78 Å) [cuboctahedron]", "Pt2": "8 Pt (6 at 2.77 and 2 at 2.78 Å) and 4 Ti (2 at 2.77 and 2 at 2.78 Å) [anticuboctahedron]"}, "shortest_distances_of_other_pairs_Å": {"Ti–Ti": 3.92}, "lowest_mixture_of_other_formulas": [{"formula": "Ti3Pt7", "space_group": "C2/m", "share_of_atoms": 0.5, "formation_energy_eV_per_atom": -0.945, "structure_is_from": "Alexandria"}, {"formula": "TiPt4", "space_group": "P4/mmm", "share_of_atoms": 0.5, "formation_energy_eV_per_atom": -0.762, "structure_is_by_analogy": true}], "energy_above_that_mixture_meV_per_atom": -65}, "measured": ["Measured on TiPt3 (P-3m1): volume 14.61 Å³/atom (diffraction)."], "notes_on_the_results": {"notes": ["Another structure of this formula, one from the Materials Project in space group P-3m1, lies 2 meV per atom below the crystal, which counts as a tie, and has nearly the same volume.", "No lower state came from starting with parallel spins.", "It has no gap, as the valence and conduction bands overlap, by at least 0.56 eV.", "With spin–orbit coupling it has no gap, as the valence and conduction bands overlap by at least 0.35 eV. Without it there is none, as they overlap by at least 0.56 eV. The two overlaps come from different k-points, so a change in them needn't all be the coupling's."]}, "run_times": {"relaxation_and_ground_state": ["Our DFT code, r²SCAN single point, 5 runs (16 atoms): from 16 s (196 k-points, light settings) to 1.7 min (196 k-points, spin-polarised, light settings) on 4 vCPUs (Intel Xeon), summing to 4.2 min.", "Our DFT code, r²SCAN relaxation (16 atoms, 196 k-points, 5 steps): 23 s on 16 vCPUs (Intel Xeon).", "Our DFT code, r²SCAN single point with band energies, 2 runs (16 atoms, 245 k-points): 13 s (bands at 95 k-points) and 68 s (bands at 302 k-points) on 16 vCPUs (Intel Xeon).", "Our DFT code, r²SCAN single point with band energies, 2 runs (16 atoms, 245 k-points): 26 s (bands at 6 k-points) and 33 s (bands at 15 k-points) on 4 vCPUs (Intel Xeon).", "Our DFT code, r²SCAN single point with density of states (16 atoms, 108 k-points, 864-point k-mesh for the density of states): 30 s on 16 vCPUs (Intel Xeon).", "Our DFT code, r²SCAN+SOC single point with density of states (16 atoms, 108 k-points, 864-point k-mesh for the density of states): 9.5 min on 16 vCPUs (Intel Xeon).", "Our DFT code, r²SCAN+SOC single point with band energies (16 atoms, 108 k-points, bands at 11 k-points): 72 s on 16 vCPUs (AMD EPYC).", "Together these used 3.8 vCPU-hours."]}}